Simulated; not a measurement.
{"formula": "Zn3Te2Se", "space_group": "Cc", "property": "surface energy and band edges", "of": {"face": "(1 3 -3)", "terminations": ["Zn, with Zn4Te4Se2 at 0.11 Å beneath it as cut", "Zn, with Zn4Te4Se2 at 0.12 Å beneath it as cut"]}, "method": {"name": "r²SCAN+rVV10 on a slab, with HSE06 for the band edges that are marked so", "program": "dft", "known_error": "In our tests on ten faces, ionisation energies were on average 0.4 eV off in HSE06 and 0.8 in r²SCAN, and up to 1.1 and 1.7 too low (MgO), and seven faces' affinities 0.3 and 0.4 eV off on average, and up to 0.9 and 1.2; the surface energy is untested."}, "notes": ["The cut breaks 5.4 Zn–Te (2.62 to 2.63 Å) and 2.7 Zn–Se (2.46 to 2.48 Å) bonds per nm², for the two new faces together.", "The slab's two sides differ, so its energy and stress are their means, and any pair of numbers is in the order of the terminations.", "The slab is bare and stoichiometric. A learned potential (PET-OMat) chose its cut and starting positions, from which r²SCAN+rVV10 relaxed it, with its middle held. A reconstruction may have been missed.", "The remaining notes are on the crystal's structure and ground state.", "The gap in r²SCAN+rVV10 is typically 20 to 30% too narrow, by our tests.", "With spin–orbit coupling a gap in r²SCAN+rVV10 is usually too narrow, so it needn't be nearer the real one than the gap without."], "values": {"mean_surface_energy_J_per_m2": 0.46, "ionisation_energy_eV": [5.51, 5.5], "electron_affinity_eV": [3.79, 3.78], "ionisation_energy_hse06_eV": [5.78, 5.77], "electron_affinity_hse06_eV": [3.55, 3.54], "mean_tensile_surface_stress_averaged_over_directions_N_per_m": 0.4, "outer_atoms_move_out_from_slab_middle_A": [{"Zn": -0.6}, {"Zn": -0.53}]}, "structure": {"cell": {"a": 7.269, "b": 12.589, "c": 7.265, "beta": 109.43}, "sites": [["Zn", "4a", 0, 0.0751, 0], ["Zn", "4a", 0.0044, 0.2396, 0.5187], ["Zn", "4a", 0.0268, 0.4165, 0.0199], ["Te", "4a", 0.3847, 0.0846, 0.1374], ["Te", "4a", 0.3854, 0.253, 0.6371], ["Se", "4a", 0.3853, 0.42, 0.1382]], "relaxed_in": "r²SCAN+rVV10", "starting_structure": "a calculated one from the Alexandria database", "slab": {"atoms": 96, "thickness_A": 16.8, "surface_cell": {"a": 12.59, "b": 12.59, "gamma": 109.5}}}, "ground_state": {"method": "r²SCAN+rVV10", "program": "dft", "energy_above_hull_meV_per_atom": 13, "magnetic_order": "none"}, "notes_on_the_results": {"notes": ["The values leave out spin–orbit coupling, which takes the crystal's gap from 1.72 to 1.51 eV, and can move both band edges.", "Another cut of this face gives 0.55 J/m², as the mean of its two sides."]}, "run_times": {"this_property": ["The learned potential PET-OMat, first guess at the structure, which DFT may not use (12 atoms): 8 s on 4 vCPUs (Intel Xeon).", "The learned potential PET-OMat, screening and relaxations of candidate slabs, 4 runs (at most 128 atoms): from 65 s (1 face) to 6.5 min (15 faces) on 16 vCPUs, summing to 11 min.", "r²SCAN+rVV10 single point, 20 runs: from 16 s (24 atoms, 24 k-points) to 9.3 min (192 atoms, 6 k-points, cell with vacuum) on 16 vCPUs (AMD EPYC), summing to 43 min.", "r²SCAN+rVV10 single point, 8 runs: from 12 s (12 atoms, 48 k-points) to 2.5 min (24 atoms, 9 k-points, cell with vacuum) on 4 vCPUs, summing to 5.4 min.", "r²SCAN+rVV10 single point (60 atoms, 4 k-points, cell with vacuum): 4 s on one H100 GPU.", "r²SCAN+rVV10 single point (192 atoms, 15 k-points, cell with vacuum): 14 min on 32 vCPUs (AMD EPYC).", "r²SCAN+rVV10 relaxation in a fixed cell, 3 runs (cell with vacuum, 4 steps): from 4 s (24 atoms, 9 k-points) to 5 s (60 atoms, 4 k-points) on one H100 GPU, summing to 13 s.", "r²SCAN+rVV10 relaxation in a fixed cell, 7 runs (cell with vacuum): from 35 s (36 atoms, 9 k-points, 4 steps) to 13 min (120 atoms, 2 k-points, 22 steps) on 16 vCPUs (AMD EPYC), summing to 32 min.", "r²SCAN+rVV10 single point with band energies, 4 runs (cell with vacuum): from 58 s (36 atoms, 9 k-points, bands at 20 k-points) to 6.5 min (96 atoms, 4 k-points, bands at 14 k-points) on 16 vCPUs (AMD EPYC), summing to 13 min.", "r²SCAN+rVV10 single point with band energies, 2 runs (12 atoms, bands at 1 k-point): 18 s (3×3×3 k-mesh) and 19 s (36 k-points) on 4 vCPUs (AMD EPYC).", "r²SCAN+rVV10 single point with band energies (192 atoms, 6 k-points, bands at 10 k-points, cell with vacuum): 14 min on 32 vCPUs (AMD EPYC).", "HSE06 single point with band energies (12 atoms, 36 k-points, bands at 2 k-points): 41 s on 16 vCPUs (AMD EPYC).", "HSE06 single point, 3 runs (cell with vacuum): from 4.3 min (60 atoms, 1 k-point) to 7.7 min (24 atoms, 4 k-points) on 16 vCPUs (AMD EPYC), summing to 18 min.", "HSE06 single point (60 atoms, 2 k-points, cell with vacuum): 12 min on 32 vCPUs (AMD EPYC).", "HSE06 single point, out of memory (120 atoms, 2 k-points, cell with vacuum): 9 s on 16 vCPUs (AMD EPYC).", "Together these used 53 vCPU-hours and 17 s of an H100.", "These runs were for 6 cuts of its faces together."]}}